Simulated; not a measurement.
{"formula": "Hg2GeSiP4", "space_group": "I-4", "property": "vacancy", "of": {"defect": "Hg vacancy", "site": ["Hg", "2c", 0, 0.5, 0.25], "charge": 0}, "method": {"name": "r²SCAN supercell, relaxed in a fixed cell", "program": "dft", "known_error": "In 25 pure metals the vacancy's energy was 0.3 eV from the measured one on average and up to 1.1 eV off, and five vacancies other than O's in compounds with a gap were 0.2 to 1.1 eV too low; no alloy or metallic compound was checked, and of magnetic compounds only two oxides, whose O vacancies were 0.3 and 0.9 eV too high."}, "notes": ["It is in a supercell of 64 atoms that repeats every 11.4 Å.", "This functional tends to spread holes that may really be localised, with a distortion and a deep level, and no starting structure was made to localise a single one.", "Only the neutral defect was calculated, though in a crystal with a gap a charged one may cost less.", "An element's sites are numbered in the order in which the structure lists them.", "The values leave out spin–orbit coupling."], "caution": "Some of these results are doubtful; see the notes after them.", "values": {"formation_energy_with_its_atom_put_in_its_element_eV": 1.74, "the_same_with_no_atom_moved_eV": 2.4, "element_as": "solid Hg (space group R-3m)", "change_of_net_moment_muB": 0.0}, "structure": {"cell": {"a": 5.691, "c": 10.748}, "sites": [["Hg", "2a", 0, 0, 0], ["Hg", "2c", 0, 0.5, 0.25], ["Ge", "2b", 0, 0, 0.5], ["Si", "2d", 0, 0.5, 0.75], ["P", "8g", 0.2124, 0.2562, 0.628]], "relaxed_in": "r²SCAN", "starting_structure": "a calculated one from the Open Quantum Materials Database"}, "ground_state": {"method": "r²SCAN", "program": "dft", "energy_above_hull_meV_per_atom": 4, "magnetic_order": "none"}, "notes_on_the_results": {"notes": ["Of the sites that DFT relaxed, the cheapest is Hg2.", "Relaxing moves the nearest atoms: 4 P by 0.25 Å inwards.", "The crystal's gap in r²SCAN is 0.99 eV, and the vacancy leaves 2.0 holes in the valence band or near it. Electrons or holes crowd the band of so small a cell, and an estimate of that, 0.45 eV, has been taken off the energy. Even so, the vacancy's energy can lie 0.5 eV from a lone one's.", "A learned potential (PET-OMat) gave DFT its first guesses, and found no other low minimum by pushing the atoms around this vacancy. Four further starting structures for DFT had a new bond between two of the vacancy's anions. Those gave no clearly lower form. Also relaxed: Hg1 from its first guess, 0.03 eV higher (its largest move is P's 0.27 Å); Hg2 from a starting structure with bonded anions, 1.01 eV higher (its largest move is P's 1.11 Å and its shortest new contact is P–P at 2.33 Å); Hg1 from a starting structure with bonded anions, 1.02 eV higher (its largest move is P's 1.25 Å and its shortest new contact is P–P at 2.30 Å).", "The crystal lies above a mixture that has elemental Hg, so Hg's chemical potential in it may be above the element's, which would raise the energy by as much.", "The remaining notes are on the crystal's structure and ground state.", "Without spin–orbit coupling, a narrow gap in r²SCAN of a compound of Sb, Te, Hg or Tl can be too wide as well as too narrow."]}, "run_times": {"this_property": ["The learned potential PET-OMat, relaxations of a supercell with a vacancy (63 atoms, 2 defect positions): 23 s on 16 vCPUs (AMD EPYC).", "r²SCAN relaxation in a fixed cell, 7 runs (2×2×2 k-mesh): from 28 s (63 atoms, 4 steps) to 2.3 min (63 atoms, 11 steps) on 16 vCPUs (Intel Xeon), summing to 7.5 min.", "r²SCAN single point, 16 runs (63 atoms): from 14 s (2×2×2 k-mesh) to 91 s (2×2×2 k-mesh, spin-polarised) on 16 vCPUs (Intel Xeon), summing to 12 min.", "r²SCAN single point (8 atoms, 4×4×4 k-mesh): 10 s on 4 vCPUs (Intel Xeon).", "Together these used 5.4 vCPU-hours.", "Its runs, timed or not, include those on the perfect crystal, but not any shared ones behind its element's energy."]}}